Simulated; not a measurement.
{"formula": "SrO2", "space_group": "C2/c", "property": "elastic stiffness", "method": {"name": "r²SCAN, from the stresses under strains of about 1% with the atoms relaxed, at 0 K", "program": "our DFT code", "known_error": "In our tests of r²SCAN on semiconductors and insulators without moments, the bulk modulus was typically 6% from the measured one (167 crystals), and the shear modulus 4%, mostly too high (57)."}, "notes": ["The constants are the independent ones, in Voigt's notation, with x along a and y in the plane of a and b.", "The first three moduli are a polycrystal's, as Hill's means of Reuss's and Voigt's bounds, and they give the sound speeds and the Debye temperature. The hydrostatic bulk modulus is a single crystal's, in the limit of zero pressure. The minimum conductivity is Cahill's estimate of what vibrations alone would carry in the same solid fully disordered, at high temperature, and isn't the crystal's.", "An elastically stable crystal can still have unstable vibrations.", "The remaining notes are on the crystal's structure and ground state.", "The gap in r²SCAN is typically 20 to 30% too narrow, by our tests."], "structure": {"cell": {"a": 7.45, "b": 3.738, "c": 7.242, "beta": 119.56}, "sites": [["Sr", "4e", 0, 0.1773, 0.25], ["O", "8f", 0.171, 0.3242, 0.0245]], "relaxed_in": "r²SCAN", "starting_structure": "a calculated one from the Open Quantum Materials Database"}, "values": {"bulk_modulus_GPa": 76.6, "shear_modulus_GPa": 33.1, "young_modulus_GPa": 86.8, "poisson_ratio": 0.31, "elastically_stable": true, "elastic_constants_GPa": {"C11": 155, "C12": 47.9, "C13": 55.7, "C22": 113, "C23": 49.7, "C33": 140, "C44": 44.0, "C55": 29.7, "C66": 20.3, "C15": -10.5, "C25": -16.6, "C35": -2.6, "C46": -8.1}, "density_g_per_cm3": 4.53, "hydrostatic_bulk_modulus_GPa": 73.7, "bulk_modulus_bounds_GPa": [73.7, 79.5], "shear_modulus_bounds_GPa": [30.4, 35.8], "universal_anisotropy_index": 0.98, "bulk_over_shear_modulus": 2.31, "young_moduli_along_x_y_z_GPa": [124, 83.5, 108], "linear_compressibilities_along_x_y_z_per_TPa": [3.51, 6.55, 3.51], "longitudinal_sound_speed_km_per_s": 5.16, "transverse_sound_speed_km_per_s": 2.7, "mean_sound_speed_km_per_s": 3.03, "debye_temperature_K": 368, "minimum_lattice_thermal_conductivity_W_per_m_K": 0.98}, "measured": ["Measured on SrO2 (tetragonal, I4/mmm): density 4.71 g/cm³ (X-ray density).", "Measured on SrO2 (tetragonal, I4/mmm): density 4.78 g/cm³ (298 K).", "Measured on SrO2 (I4/mmm): density 4.78 g/cm³."], "ground_state": {"method": "r²SCAN", "program": "our DFT code", "energy_above_hull_meV_per_atom": 0, "magnetic_order": "none"}, "repeats": [{"of": "small strains", "report": ["VASP relaxed and strained the crystal again, in r²SCAN.", "Elastic constants in GPa (atoms relaxed under strains of about 1%, x along a and y in the plane of a and b): C₁₁ = 154, C₁₂ = 48.6, C₁₃ = 56.1, C₂₂ = 114, C₂₃ = 49.6, C₃₃ = 140, C₄₄ = 44.3, C₅₅ = 29.6, C₆₆ = 20.6, C₁₅ = −9.8, C₂₅ = −16.2, C₃₅ = −2.4, C₄₆ = −7.7.", "A polycrystal, by Hill's mean: bulk modulus 76.9 GPa, shear modulus 33.3 GPa, Young's modulus 87.2 GPa, Poisson's ratio 0.31."], "run_times": {"this_calculation": ["The learned potential PET-OMat, finite-difference Hessian to precondition DFT's relaxation, 9 runs (6 atoms): 7 to 8 s each on 4 vCPUs (Intel Xeon), summing to 68 s."]}}], "run_times": {"this_property": ["Our DFT code, r²SCAN relaxation in a fixed cell for the elastic constants, 5 runs (6 atoms, 240 k-points): from 8 s (1 step) to 12 s (4 steps) on 4 vCPUs (AMD EPYC), summing to 52 s.", "Our DFT code, r²SCAN relaxation in a fixed cell for the elastic constants, 4 runs (6 atoms, 240 k-points): from 7 s (3 steps) to 10 s (4 steps) on 16 vCPUs, summing to 34 s.", "Together these used 13 vCPU-minutes."]}}